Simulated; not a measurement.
{"property": "how strain changes a point defect's energies", "host": "C54 TiSi2", "formula": "TiSi2", "defect": "Pt on a site of Ti", "symbol": "Pt_Ti", "method": "Plane-wave PAW DFT, in a supercell of 96 sites with 4×4×4 k-points, Methfessel–Paxton smearing of 0.2 eV and the defect's own symmetry, at 0 K and without vibrations, dispersion or spin–orbit coupling. It started on that site and was rattled and relaxed, and no other site was searched. PBEsol relaxed the atoms to 0.005 eV/Å without strain, and to 0.01 at each strain of the series. r²SCAN and RPBE each moved the atoms again, without strain. Each method has its own lattice and elastic constants, and its cutoff's middle is 390 eV in PBEsol, 570 eV in r²SCAN and 390 eV in RPBE. Each relaxed cell was searched for lower electronic states of that symmetry. A strained one starts from the unstrained structure and magnetic order, so another form may come lower under strain. Dipoles come from the stress less the perfect supercell's, averaged over the defect's own symmetry.", "known_error": "On about 4×4×4 k-points the main method (PBEsol, or RPBE in Fe, Co and Ni) missed 63 measured volumes of solutes and vacancies in elemental metals by just over 25% of their mean size on average, with every clear sign right, which narrowly fails a mark that was set beforehand. It was worst in iron and for both vacancies that were checked, whose contractions came out about twice the measured ones. No compound was checked. The series' departures from straight lines depend on the k-mesh, and are unsure.", "definitions": "Strain and stress are positive in tension. The conventional cell's a lies along x and its b in the plane of x and y, and tensors are listed as xx, yy, zz, yz, xz and xy. The elastic dipole is minus the formation energy's slope in the strain, with the atoms' chemical potentials fixed. The relaxation volume is that energy's slope in the pressure, where 1 Å³ is 6.24 meV/GPa. It's the crystal's change of volume at a fixed number of sites. An atom's listed neighbours are only its nearest, and may leave out bonds that are over about a tenth longer. Under biaxial strain the crystal is a film on the named plane with a free face, and under uniaxial stress a bar along the named direction with free sides, both by linear elasticity.", "notes": ["In this host the slopes under biaxial strain or uniaxial stress may depend on the k-mesh. In three of eight repeats on a finer k-mesh in non-cubic metals, a single defect's slope under biaxial strain or uniaxial stress moved by 12 to 17%, while its volume held."], "host_crystal": {"space_group": "Fddd", "a_b_c_Å": {"PBEsol": [4.761, 8.179, 8.499], "r²SCAN": [4.779, 8.228, 8.52], "RPBE": [4.836, 8.321, 8.611]}, "volume_per_atom_Å3": {"PBEsol": 13.79, "r²SCAN": 13.96, "RPBE": 14.44}, "bulk_modulus_GPa": {"PBEsol": 151, "r²SCAN": 147, "RPBE": 133}, "elastic_constants_in_PBEsol_GPa": {"C11": 336, "C12": 31, "C13": 87, "C22": 338, "C23": 27, "C33": 428, "C44": 76, "C55": 111, "C66": 124}}, "structure_in_PBEsol": {"point_group_within_0.04_Å": "222", "in_words": "One Pt has 4 Si at 2.56 Å and 4 Si at 2.84 Å, and lies on a site of Ti, which in the perfect crystal has 10 neighbours at a mean 2.66 Å.", "nearest_atoms_Å": ["Pt 0.00 0.00 0.00", "Si -1.22 0.78 -2.12", "Si 1.22 0.78 2.12", "Si -1.22 -0.78 2.12", "Si 1.22 -0.78 -2.12", "Si -2.47 -1.41 -0.04", "Si -2.47 1.41 0.04", "Si 2.47 -1.41 0.04", "Si 2.47 1.41 -0.04"]}, "Bader_charges_and_volumes_in_PBEsol": "Pt -1.21 e and 20.5 Å³; the perfect host's Si -0.54 e and 15.6 Å³; the perfect host's Ti +1.08 e and 10.2 Å³", "elastic_dipole_eV": {"PBEsol": [-3.4, 0.6, -2.0, 0.0, 0.0, 0.0], "r²SCAN": [-3.9, 2.1, -2.8, 0.0, 0.0, 0.0], "RPBE": [-3.0, 1.8, -2.2, 0.0, 0.0, 0.0]}, "relaxation_volume_Å3": {"PBEsol": -1.6, "r²SCAN": -1.3, "RPBE": -1.0}, "slopes_of_the_formation_energy": {"meV_per_%_of_biaxial_strain": {"(0 0 1)": {"PBEsol": 23, "r²SCAN": 11, "RPBE": 6}}, "meV_per_%_of_strain_under_uniaxial_stress": {"[1 0 0]": {"PBEsol": 30, "r²SCAN": 34, "RPBE": 27}}}, "agreement_of_the_methods": "Each of the defect's volumes and slopes has 3 methods. Of the 3 that aren't close to zero, they agree on every sign, and their range is a median 35% of the largest size.", "series_in_PBEsol": {"hydrostatic_pressure": {"volume_change_%": [-1.5, 0.0, 1.5], "pressure_GPa": [2.35, 0.0, -2.19], "defect": {"change_in_formation_energy_meV": [-23, 0, 21], "mean_distance_from_Pt_to_its_8_nearest_Si_Å": [2.689, 2.703, 2.716]}}, "biaxial_strain_on_(0 0 1)": {"strain_%": [-2.0, -1.0, 0.0, 1.0, 2.0], "stress_GPa": [-7.89, -3.73, 0.0, 3.33, 6.28], "volume_change_per_unit_strain": 1.73, "defect": {"change_in_formation_energy_meV": [-98, -37, 0, 10, -3], "mean_distance_from_Pt_to_its_8_nearest_Si_Å": [2.666, 2.684, 2.703, 2.723, 2.741]}}, "uniaxial_stress_along_[1 0 0]": {"strain_%": [-1.0, 0.0, 1.0], "stress_GPa": [-3.27, 0.0, 3.06], "volume_change_per_unit_strain": 0.73, "defect": {"change_in_formation_energy_meV": [-36, 0, 25], "mean_distance_from_Pt_to_its_8_nearest_Si_Å": [2.687, 2.703, 2.719]}}}, "run_times": ["PBEsol relaxation, in the DFT code (96 atoms): 12 s on 32 vCPUs (AMD EPYC).", "PBEsol relaxation and search for lower states of the perfect supercell, in the DFT code (96 atoms): 91 s on 32 vCPUs (AMD EPYC).", "PBEsol relaxation and search for lower states, in the DFT code (96 atoms): 140 s on 32 vCPUs (AMD EPYC).", "PBEsol relaxations and searches for lower states under strain of the perfect supercell, in the DFT code, 3 runs (96 atoms): 197 to 378 s each on 32 vCPUs (AMD EPYC).", "PBEsol relaxations and searches for lower states under strain, in the DFT code, 3 runs (96 atoms): 254 to 657 s each on 32 vCPUs (AMD EPYC, Intel Xeon).", "r²SCAN relaxation and search for lower states of the perfect supercell, in the DFT code (96 atoms): 141 s on 32 vCPUs (AMD EPYC).", "r²SCAN relaxation and search for lower states, in the DFT code (96 atoms): 252 s on 32 vCPUs (AMD EPYC).", "RPBE relaxation and search for lower states of the perfect supercell, in the DFT code (96 atoms): 89 s on 32 vCPUs (AMD EPYC).", "RPBE relaxation and search for lower states, in the DFT code (96 atoms): 123 s on 32 vCPUs (AMD EPYC)."]}